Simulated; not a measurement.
{"formula": "Sr2H3Cl", "space_group": "P-3m1", "property": "electric field gradients and quadrupole couplings", "method": {"name": "r²SCAN", "program": "dft", "known_error": "In our tests on 74 crystals, 83 quadrupole couplings of various elements lay typically 10% from the measured ones, and within 25% four times in five, though small ones can be far off."}, "notes": ["The gradients are for atoms at rest. Vzz is the tensor's principal value of largest size. A coupling is the size of eQVzz/h, for the isotope's tabulated quadrupole moment Q (Stone, IAEA, INDC(NDS)-0833, 2021). A site's number counts its element's sites in the structure's order.", "Our tests had no ²H.", "The remaining notes are on the crystal's structure and ground state.", "The gap in r²SCAN is typically 20 to 30% too narrow, by our tests."], "values": {"sites": {"Sr": {"Vzz_1e21_V_per_m2": 5.25, "asymmetry": 0.0, "isotope": "87Sr", "quadrupole_coupling_size_MHz": 38.7, "highest_NQR_line_MHz": 6.46}, "H1": {"Vzz_1e21_V_per_m2": -0.018, "asymmetry": 0.0, "isotope": "2H", "quadrupole_coupling_size_MHz": 0.0013, "highest_NQR_line_MHz": 0.0009}, "H2": {"Vzz_1e21_V_per_m2": -0.112, "asymmetry": 0.0, "isotope": "2H", "quadrupole_coupling_size_MHz": 0.0078, "highest_NQR_line_MHz": 0.0058}, "Cl": {"Vzz_1e21_V_per_m2": -0.108, "asymmetry": 0.0, "Vzz_axis": "along c (towards a neighbouring H)", "isotope": "35Cl", "quadrupole_coupling_size_MHz": 0.213, "highest_NQR_line_MHz": 0.106}}}, "structure": {"cell": {"a": 4.123, "c": 6.909}, "sites": [["Sr", "2d", "1/3", "2/3", 0.2011], ["H", "1a", 0, 0, 0], ["H", "2d", "1/3", "2/3", 0.8406], ["Cl", "1b", 0, 0, 0.5]], "relaxed_in": "r²SCAN", "starting_structure": "a calculated one, made by putting other elements into a structure from the Materials Project or the Crystallography Open Database and relaxing it with the learned potential PET-OMat"}, "ground_state": {"method": "r²SCAN", "program": "dft", "energy_above_hull_meV_per_atom": 17, "magnetic_order": "none"}, "notes_on_the_results": {"notes": ["By Löwdin's projections, Cl's p orbital along the axis of Vzz holds 1.80 electrons, and the two across it 1.82 each on average. These counts move charge from anions to cations, so they compare only between sites with like neighbours, and to about 0.03 electron. In our tests an imbalance of under 0.2 electron followed the gradient poorly."]}, "run_times": {"this_property": ["r²SCAN single point with electric field gradients (6 atoms, 450 k-points): 7 s on 4 vCPUs (Intel Xeon).", "r²SCAN single point (6 atoms, 450 k-points): 7 s on 4 vCPUs (Intel Xeon).", "Together these used 56 vCPU-seconds."]}}